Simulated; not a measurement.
{"formula": "BaCaSn4", "space_group": "F-43m", "property": "electric field gradients and quadrupole couplings", "method": {"name": "r²SCAN", "program": "dft", "known_error": "In our tests on 74 crystals, 83 quadrupole couplings of various elements lay typically 10% from the measured ones, and within 25% four times in five, though small ones can be far off."}, "notes": ["The gradients are for atoms at rest. Vzz is the tensor's principal value of largest size.", "Spin–orbit coupling is left out, which can move the gradients at and beside Sn. In our tests it moved some heavy elements' by next to nothing, and Bi's in Bi₂Se₃ by over half."], "structure": {"cell": {"a": 9.025}, "sites": [["Ba", "4a", 0, 0, 0], ["Ca", "4c", 0.25, 0.25, 0.25], ["Sn", "16e", 0.6279, 0.6279, 0.6279]], "relaxed_in": "r²SCAN", "starting_structure": "a calculated one from the Alexandria database"}, "values": {"sites": {"Ba": {"Vzz_1e21_V_per_m2": 0.0}, "Ca": {"Vzz_1e21_V_per_m2": 0.0}, "Sn": {"Vzz_1e21_V_per_m2": 10.1, "asymmetry": 0.0, "Vzz_axis": "along ⟨111⟩"}}}, "ground_state": {"method": "r²SCAN", "program": "dft", "energy_above_hull_meV_per_atom": 175, "magnetic_order": "none"}, "notes_on_the_results": {"notes": ["Among the atoms of Sn, Vzz lies along 4 different directions.", "By Löwdin's projections, Sn's p orbital along the axis of Vzz holds 0.74 electrons, and the two across it 0.95 each on average. These counts move charge from anions to cations, so they compare only between sites with like neighbours, and to about 0.03 electron. In our tests such counts followed large changes of a gradient, but not always those of about 10%."]}, "run_times": {"this_property": ["r²SCAN single point with electric field gradients, 2 runs (6 atoms): 13 s (1,024 k-points) and 19 s (13×13×13 k-mesh) on 4 vCPUs (AMD EPYC).", "r²SCAN single point (6 atoms, 8×8×8 k-mesh): 13 s on 4 vCPUs (AMD EPYC).", "Together these used 3.0 vCPU-minutes."]}}